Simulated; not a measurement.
{"formula": "Pa2PuS3", "space_group": "C2/m", "property": "magnetic ground state among collinear orders", "method": {"name": "r²SCAN", "program": "dft", "known_error": "On compounds of Ce, Yb and the actinides in our tests, it told rightly whether a magnet has a net moment or is an antiferromagnet in 29 of 41, and gave moments to 30 of 43 that have no magnetic order."}, "notes": ["The moments are spins alone, and a site's is that within a sphere whose radius is about 0.4 of its atom's shortest bond.", "The values with spin–orbit coupling rest on a further run, with no atom moved and the spins started along c. All the others leave it out. A small change in an actinide's spin doesn't show that the coupling matters little.", "Few compounds of Pa have been made, so a missing competing phase is likelier than usual.", "A partly filled 5f shell has several states in r²SCAN, and a calculation can end in one that is up to 0.1 eV per atom above the lowest, with another gap and another ranking of the magnetic orders. In our tests, r²SCAN's volumes for metals with moments on uranium, plutonium or americium ran from 6% too small to 15% too large. An order of the 5f electrons can distort a crystal far more here than it really does: in our tests it strained a cubic one by 3.5%.", "The moments on protactinium and plutonium are the spins alone, without the orbital moment, which opposes the spin and is usually as large or larger. The real moments on protactinium and plutonium, and their order, may be quite different, and in many such metals they vanish. With five 5f electrons plutonium's real moment is about 1 μB at most, and with six it is zero, so a larger spin here doesn't mean a larger real moment.", "The fillings of the 5f orbitals in these states weren't compared, so some of the difference between them may not be a coupling of the spins.", "DFT can miss strong correlation in the 5f bands of protactinium and plutonium, so the real states at the Fermi level may be quite different.", "r²SCAN can give a metal moments that are too large, or that the real one lacks, and can choose the wrong order."], "caution": "Some of these results are doubtful; see the notes after them.", "values": {"magnetic_order": "antiferromagnetic", "kind_of_order_is_decided_in_this_method": true, "net_moment_μB_per_formula_unit": 0.0, "site_moments_μB": {"Pa": [0.68, -0.68], "Pu": [4.85, -4.85]}, "with_spin_orbit": {"sizes_of_spin_moments_μB": {"Pa": 0.51, "Pu": 4.61}}, "without_it_on_the_same_k_points": {"sizes_of_spin_moments_μB": {"Pa": 0.68, "Pu": 4.85}}, "list_of_orders": [{"order": "the ground state's order (spins opposed in half of the Pu–Pu pairs at 3.91 Å, all at 5.54 Å and half at 8.77 Å)", "energy_meV_per_magnetic_atom": -14.2}, {"order": "parallel spins (0.2 μB on Pa)", "energy_meV_per_magnetic_atom": 0}, {"order": "spins opposed in none of the Pu–Pu pairs at 3.91 Å, none at 5.54 Å and all at 8.77 Å (0.2 μB on Pa)", "energy_meV_per_magnetic_atom": 2.4}, {"order": "spins opposed in all of the Pu–Pu pairs at 3.91 Å, none at 5.54 Å and half at 8.77 Å (0.1 μB on Pa)", "energy_meV_per_magnetic_atom": 10.3}]}, "structure": {"cell": {"a": 16.948, "b": 3.857, "c": 4.005, "beta": 100.85}, "sites": [["Pa", "4i", 0.3315, 0, 0.3489], ["Pu", "2a", 0, 0, 0], ["S", "2d", 0, 0.5, 0.5], ["S", "4i", 0.1659, 0, 0.151]], "relaxed_in": "r²SCAN", "starting_structure": "a calculated one from the Alexandria database"}, "ground_state": {"method": "r²SCAN", "program": "dft", "energy_above_hull_meV_per_atom": 2}, "notes_on_the_results": {"notes": ["By their coarse meshes of k-points, the list's energies can be several meV off.", "The crystal's relaxation began in space group I4/mmm with 6 atoms in the primitive cell, and didn't keep that symmetry.", "Spins are parallel out to 3.92 Å, and opposed in all of the Pa–Pu pairs at 3.98 Å and in all of the Pa–Pa pairs at 4.00 Å. The pairs that S bridges at over 140° are Pa–S–Pu at 5.53 Å (176°), all opposed; Pa–S–Pa at 5.56 Å (178°) and 5.61 Å (180°), all opposed; and Pu–S–Pu at 5.56 Å (180°), all opposed.", "This is the lowest state found from eight collinear starts. The list's distances and energies, per Pa or Pu atom, are from rougher runs with fewer k-points, on the structure relaxed from parallel spins. With the two compared states relaxed and with the full k-points, this state lies 25 meV per Pa or Pu atom below parallel spins."]}}